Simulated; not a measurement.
{"formula": "Sr2Pd4GeBi3", "space_group": "P-4m2", "property": "electric field gradients and quadrupole couplings", "method": {"name": "r²SCAN", "program": "our DFT code", "known_error": "In our tests on 74 crystals, 83 quadrupole couplings of various elements lay typically 10% from the measured ones, and within 25% four times in five, though small ones can be far off."}, "notes": ["The gradients are for atoms at rest. Vzz is the tensor's principal value of largest size. A coupling is the size of eQVzz/h, for the isotope's tabulated quadrupole moment Q (Stone, IAEA, INDC(NDS)-0833, 2021, and for Bi arXiv:2503.19488). A site's number counts its element's sites in the structure's order. The gradients are calculated with harder PAW data than usual, which can change the gradients at elements other than Bi by about a tenth.", "Spin–orbit coupling is left out, which can move the gradients at and beside Bi. In our tests it moved some heavy elements' by next to nothing, and Bi's in Bi₂Se₃ by over half."], "caution": "Some of these results are doubtful; see the notes after them.", "values": {"sites": {"Sr": {"Vzz_1e21_V_per_m2": -0.55, "asymmetry": 0.45, "isotope": "87Sr", "quadrupole_coupling_size_MHz": 4.05, "highest_NQR_line_MHz": 0.663}, "Pd1": {"Vzz_1e21_V_per_m2": 1.42, "asymmetry": 0.0, "isotope": "105Pd", "quadrupole_coupling_size_MHz": 22.7, "highest_NQR_line_MHz": 6.82}, "Pd2": {"Vzz_1e21_V_per_m2": 1.16, "asymmetry": 0.0, "isotope": "105Pd", "quadrupole_coupling_size_MHz": 18.4, "highest_NQR_line_MHz": 5.53}, "Pd3": {"Vzz_1e21_V_per_m2": -0.81, "asymmetry": 0.57, "isotope": "105Pd", "quadrupole_coupling_size_MHz": 12.9, "highest_NQR_line_MHz": 3.67}, "Ge": {"Vzz_1e21_V_per_m2": -7.73, "asymmetry": 0.0, "isotope": "73Ge", "quadrupole_coupling_size_MHz": 36.6, "highest_NQR_line_MHz": 6.11}, "Bi1": {"Vzz_1e21_V_per_m2": -33.9, "asymmetry": 0.0, "Vzz_axis": "along c", "isotope": "209Bi", "quadrupole_coupling_size_MHz": 346, "highest_NQR_line_MHz": 57.6}, "Bi2": {"Vzz_1e21_V_per_m2": 13.6, "asymmetry": 0.22, "Vzz_axis": "along c (towards a neighbouring Pd)", "isotope": "209Bi", "quadrupole_coupling_size_MHz": 139, "highest_NQR_line_MHz": 23.1}}}, "structure": {"cell": {"a": 4.726, "c": 10.817}, "sites": [["Sr", "2g", 0, 0.5, 0.2494], ["Pd", "1a", 0, 0, 0], ["Pd", "1b", 0.5, 0.5, 0], ["Pd", "2g", 0, 0.5, 0.6173], ["Ge", "1c", 0.5, 0.5, 0.5], ["Bi", "1d", 0, 0, 0.5], ["Bi", "2g", 0, 0.5, 0.8693]], "relaxed_in": "r²SCAN", "starting_structure": "a calculated one from the Alexandria database"}, "ground_state": {"method": "r²SCAN", "program": "our DFT code", "energy_above_hull_meV_per_atom": 68, "magnetic_order": "none"}, "notes_on_the_results": {"notes": ["By Löwdin's projections, Bi1's p orbital along the axis of Vzz holds 1.24 electrons, and the two across it 1.02 each on average; Bi2's p orbital along the axis of Vzz holds 1.10 electrons, and the two across it 1.19 each on average. These counts move charge from anions to cations, so they compare only between sites with like neighbours, and to about 0.03 electron. In our tests such counts followed large changes of a gradient, but not always those of about 10%.", "The gradient at Pd1, Pd2 and Pd3 is what is left of large parts that cancel. In our repeats of gradients over 0.3 × 10²¹ V/m² that passed our other checks, our DFT code's and VASP's sizes differed by over a quarter at 3 of 36 sites of Pd and 12 of 55 of Pt.", "At Sr, Pd1, Pd2, Pd3 and Ge, a coarser mesh of k-points may change the gradient by up to a quarter, or by 0.04 × 10²¹ V/m² where it is small."]}, "run_times": {"this_property": ["Our DFT code, r²SCAN single point with electric field gradients, 2 runs (10 atoms, 800 eV cutoff): 56 s (768 k-points) and 1.8 min (1,620 k-points) on 16 vCPUs (AMD EPYC).", "Our DFT code, r²SCAN single point (10 atoms, 384 k-points): 48 s on 4 vCPUs (AMD EPYC).", "Together these used 46 vCPU-minutes."]}}